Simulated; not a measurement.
{"material": "amorphous Zn₇₉Al₂₁ oxide", "nominal_atomic_percent": {"Al": 9.98, "O": 52.49, "Zn": 37.53}, "how_its_cells_were_made": "The learned potential PET-MAD-S 1.6 cooled 6 melts of about 100 atoms (starting temperature 2900 to 3500 K) at 63 to 230 K/ps, with its pressure corrected to DFT's, to 45% of their starting temperature, and then to 300 K in a few ps. VASP, in r²SCAN+rVV10 without spin, then relaxed each glass's atoms and volume at 0 K. Springs kept the hot anions from pairing. So fast a quench leaves more disorder than a real glass has, and the composition may really crystallise or unmix.", "cell": "Number 6 of 6. One cell's values scatter about the glass's.", "atoms_in_the_cell": {"Al": 10, "O": 53, "Zn": 38}, "structure": {"method": "A learned potential's quench, last relaxed in r²SCAN+rVV10 by our DFT code.", "cubic_cell_side_angstrom": 10.698, "positions_angstrom": {"Al": [[3.84, 7.5, 5.56], [5.14, 3.23, 2.26], [5.87, 0.14, 2.3], [6.22, 1.33, 7.24], [10.11, 1.74, 3.38], [10.52, 7.32, 8.48], [9.99, 3.97, 0.82], [1.23, 0.72, 5.5], [7.23, 4.7, 10.54], [6.28, 8.97, 7.29]], "O": [[9.61, 8.98, 8.41], [0.15, 1.05, 6.83], [0.8, 4.87, 0.58], [8.77, 1.7, 4.58], [3.34, 9.34, 8.97], [2.93, 0.86, 6.13], [10.17, 0.2, 2.44], [6.3, 6.18, 10.69], [2.75, 3.18, 8.99], [2.59, 7.17, 6.78], [0.89, 9.84, 4.76], [6.55, 4.08, 5.48], [9.23, 4.1, 6.72], [6.63, 3.07, 10.66], [2.73, 7.82, 4.19], [2.19, 9.59, 1.5], [6.01, 1.25, 5.47], [7.82, 1.87, 7.77], [0.37, 7.46, 2.02], [6.21, 1.87, 2.54], [2.9, 3.99, 6.03], [3.97, 1.06, 10.56], [5.52, 10.61, 7.95], [7.53, 4.83, 8.8], [8.59, 5.1, 1.02], [8.37, 6.21, 4.28], [4.03, 2.92, 3.7], [0.8, 0.38, 9.8], [3.01, 6.19, 10.12], [9.29, 6.57, 9.5], [8.7, 0.4, 10.66], [2.66, 5.11, 2.86], [9.83, 2.92, 2.17], [4.17, 3.8, 0.87], [1.07, 7.89, 9.61], [8.25, 8.39, 0.88], [9.69, 3.16, 9.99], [1.63, 2.0, 1.2], [6.01, 4.69, 2.71], [7.18, 10.05, 3.15], [0.94, 1.98, 4.29], [10.37, 7.33, 6.56], [7.12, 7.31, 6.9], [7.63, 9.85, 6.47], [0.65, 5.58, 8.21], [5.22, 2.67, 7.86], [6.6, 8.61, 9.06], [4.65, 7.35, 1.85], [0.77, 5.28, 4.8], [4.23, 10.65, 3.04], [5.82, 9.91, 0.83], [4.86, 6.19, 5.02], [4.77, 8.77, 6.29]], "Zn": [[8.5, 10.1, 1.76], [10.45, 10.64, 8.28], [2.17, 1.69, 9.95], [4.51, 5.76, 0.47], [2.27, 3.79, 1.48], [3.59, 8.76, 2.61], [1.8, 4.71, 9.49], [8.03, 2.0, 9.8], [0.7, 9.4, 2.78], [8.24, 9.39, 9.79], [4.25, 1.16, 4.6], [6.31, 8.0, 0.89], [3.03, 0.71, 1.61], [4.98, 10.19, 9.85], [1.17, 8.18, 5.63], [1.34, 6.43, 3.37], [3.7, 10.15, 7.25], [9.68, 5.49, 5.47], [1.86, 9.54, 10.28], [7.16, 3.81, 7.28], [7.34, 6.8, 8.84], [1.49, 6.81, 0.54], [1.64, 5.37, 6.57], [7.01, 2.59, 4.28], [2.87, 7.49, 8.69], [8.82, 8.41, 6.58], [9.61, 4.6, 8.6], [9.36, 2.2, 6.46], [6.81, 6.13, 5.41], [9.48, 6.98, 0.74], [3.34, 2.6, 7.27], [10.48, 1.16, 0.63], [4.65, 4.16, 5.26], [2.02, 3.67, 4.24], [4.81, 2.74, 9.88], [7.57, 0.01, 4.83], [7.81, 5.29, 2.79], [4.46, 5.92, 3.11]]}}, "density": {"method": "The volume that VASP's r²SCAN+rVV10 gave after the learned potential's quench.", "known_error": "It was 4% from the measured density (root mean square) in 45 oxide glasses and dense films.", "g_per_cm3": 4.89}, "thermal_conductivity": {"method": "Calculated by the harmonic theory of Allen and Feldman, in r²SCAN+rVV10 without spin, by our plane-wave PAW DFT code. That relaxed the cell's atoms again at its volume, to 0.003 eV/Å, and found its force constants by perturbation theory, at 500 eV and Γ. They were interpolated to 4×4×4 wavevectors, with the long-ranged forces of the Born charges. A mode's diffusivity sums its couplings to the others by the heat flux, and we gave that sum's delta function a Gaussian's standard deviation of 1.1 meV, which is four spacings of the lower half of the modes. The modes have Bose–Einstein statistics, and the structure is frozen at every temperature. Anharmonicity, the long free paths of sound waves, any electrons' heat and a film's interfaces are left out.", "known_error": "It usually reads low, and it failed its check on films. For about 55 bulk oxide glasses at room temperature, it gave a median 0.8 of the measured value, and 0.65 to 1.1 for eight in ten. About a quarter of those were measured as diffusivities, which we multiplied by our own heat capacities. For 19 oxide and nitride films the median was 0.8 too, but that range was 0.5 to 1.6, and it predicted the changes between one laboratory's films no better than assuming none. In–Zn and In–Ga–Zn oxides read 0.45 to 0.75, and no oxide of Hf or Zr could be checked. Other temperatures are nearly unchecked, and the cold values can be much lower still, as Si₃N₄'s was at 100 K.", "at_300_k_w_per_m_k": 0.743, "along_x_y_and_z_at_300_k_w_per_m_k": [0.746, 0.778, 0.705], "by_temperature_w_per_m_k": {"100 K": 0.422, "150 K": 0.551, "200 K": 0.639, "250 K": 0.7, "300 K": 0.743, "400 K": 0.795, "500 K": 0.823, "600 K": 0.84}}, "dielectric_response": {"method": "Perturbation theory in r²SCAN+rVV10 by our DFT code, on a shifted 2×2×2 mesh, with the ions' part from the harmonic modes at Γ. One soft mode can dominate that part in a cell.", "known_error": "These weren't themselves checked against measurements. In 356 oxide cells both constants were a median 2% above those of a method in VASP, whose static constant erred by about 25% against measured oxides. That one was 1.6 to 1.8 times too high for five of nine films with much La or Zr, and only 0.4 to 0.6 of the four highest measured constants, those of Nb₂O₅, SrTa₂O₆, LaLuO₃ and a bismuth borate.", "electronic_dielectric_constant": 3.71, "static_dielectric_constant": 12.0, "mean_born_charges_e": {"Al": 2.67, "O": -1.97, "Zn": 2.05}}, "notes_on_the_results": {"remarks": ["1 of the 6 melts showed Bragg peaks at first, and ended amorphous only when cooled again, faster."]}, "run_times": ["r²SCAN+rVV10 relaxation, perturbation theory with a field and Allen–Feldman sums in our DFT code (101 atoms): 659 s on 16 vCPUs (AMD EPYC)."]}